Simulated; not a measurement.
{"material": "Hg₀.₄₃₇₅Zn₀.₅₆₂₅S₀.₈₇₅Te₀.₁₂₅/AlAs₀.₈₁₂₅Sb₀.₁₈₇₅ on Ge₀.₉₀₆₂₅Sn₀.₀₉₃₇₅(110)", "family": "junctions between semiconductors of different families", "design": {"substrate": "Ge0.90625Sn0.09375", "face": "110", "first": "Hg0.4375Zn0.5625S0.875Te0.125", "second": "AlAs0.8125Sb0.1875"}, "junction": "Hg₀.₄₃₇₅Zn₀.₅₆₂₅S₀.₈₇₅Te₀.₁₂₅/AlAs₀.₈₁₂₅Sb₀.₁₈₇₅ on Ge₀.₉₀₆₂₅Sn₀.₀₉₃₇₅(110)", "substrate": "Ge0.90625Sn0.09375", "face": "110", "method": "VASP. Each layer is strained to the substrate's lattice and relaxed in r²SCAN+rVV10. Its band edges are HSE06's, plus the shift that spin–orbit coupling gives the valence edge in r²SCAN. A superlattice of the two, relaxed in r²SCAN, lines them up. An alloy's conduction edge is the centre of its lowest unfolded valley. Its valence edge comes from the centre of its cell's three top levels, split again by the standard three-band formula, with its parents' calculated splitting under this strain and the cell's own strength of spin–orbit coupling.", "check_against_measurements": {"summary": "Against 14 measured junctions between families, the barrier for holes missed by 0.38 eV on average and by up to 0.75. Ten have germanium or its tin alloy as one side, six of them from one laboratory, and all ten steps came out too large in size. Only two join a III–V to a II–VI, and both came out about 0.2 eV too small. The other two, with silicon and copper chloride, came out 0.6 eV too small, and silicon-rich layers were left out of these rules after that was seen. Ten were measured on (001), where the offset depends on the interface's make-up, and all were calculated on (110). Barriers for electrons missed by 0.34 on average, their changes were no better than predicting none, and the gaps weren't scored.", "properties": {"barrier for holes": {"bar": "missed, with values 0.38 eV off on average against a bar of 0.34, though its error in a change is 0.17 where predicting no change has 0.49", "least_change_taken_as_resolved": "0.65 eV"}}, "failed": {"barrier for electrons": "an error in a change of 0.34 eV, against a bar of 0.17 and 0.33 for predicting no change"}}, "limits": "The atoms are at rest and the interfaces abrupt. Each layer is taken as coherent and uniform, whether or not it could be grown so. This method's gaps are mostly too small, by up to about 0.3 eV in cubic III–V compounds, 0.5 in cubic II–VI ones and 0.9 in ZnO, so it can close a narrow gap that is really open. Real interfaces between families mix and dope each other, which is left out. Against the centre of the top levels in cells of 256 atoms, in r²SCAN without spin–orbit coupling, an alloy's valence edge was mostly within 0.04 eV, but up to 0.12 too low in alloys of very unlike anions, whose highest, partly localised level lay up to 0.18 above it. The small cell also mixes the valleys, so the conduction edge can lie 0.3 eV above the cell's lowest level, and is then uncertain by about 0.1.", "definition": "A barrier is the step in energy that a carrier meets in passing from the first layer into the second, as the mean of the superlattice's two interfaces. For electrons it is the second layer's conduction edge less the first's, and for holes the first layer's valence edge less the second's.", "barriers_eV": {"HSE06": {"electrons": 0.917, "holes": -0.544}, "HSE06 with spin–orbit coupling": {"electrons": 0.917, "holes": -0.585}}, "alignment_as_calculated": "of type II, with electrons in the first layer and holes in the second, whose edges lie 0.69 eV apart, though its smaller barrier is near enough to zero for the method's error to change the type", "first_layer": {"material": "Hg0.4375Zn0.5625S0.875Te0.125", "cell": "one special quasirandom structure of 32 atoms", "unstrained_a_by_Vegards_law_A": 5.691, "mean_strain_in_plane_percent": 0.74, "strain_along_growth_axis_percent": -0.9, "mean_tensile_stress_in_plane_GPa": 0.9, "mean_bond_lengths_A": {"Hg–S": 2.568, "Hg–Te": 2.736, "Zn–S": 2.36, "Zn–Te": 2.598}, "band_gap_eV": {"HSE06": 1.349, "HSE06 with spin–orbit coupling": 1.274}, "HSE06_valleys_above_conduction_edge_eV": {"Γ": [0.0], "L": [1.43, 1.47, 1.63, 1.57], "X": [2.3, 2.29, 2.22], "Δ": [2.37, 2.36, 2.25]}, "splitting_of_top_two_valence_bands_from_its_parents_under_this_strain_eV": 0.041, "small_cells_own_highest_level_above_the_valence_edge_eV": 0.129, "structure_before_relaxing": {"cell_A": [[8.108, 0.0, 0.0], [0.0, 11.466, 0.0], [0.0, 0.0, 8.013]], "symbols": ["Hg", "S", "Hg", "S", "Hg", "Te", "Zn", "S", "Hg", "S", "Hg", "S", "Zn", "S", "Zn", "S", "Hg", "S", "Zn", "Te", "Zn", "S", "Zn", "S", "Zn", "S", "Hg", "S", "Zn", "S", "Zn", "S"], "positions_A": [[0.0, 0.0, 1.002], [0.0, 1.433, 3.005], [2.027, 2.866, 3.005], [2.027, 4.3, 1.002], [0.0, 0.0, 5.008], [0.0, 1.433, 7.011], [2.027, 2.866, 7.011], [2.027, 4.3, 5.008], [0.0, 5.733, 1.002], [0.0, 7.166, 3.005], [2.027, 8.6, 3.005], [2.027, 10.033, 1.002], [0.0, 5.733, 5.008], [0.0, 7.166, 7.011], [2.027, 8.6, 7.011], [2.027, 10.033, 5.008], [4.054, 0.0, 1.002], [4.054, 1.433, 3.005], [6.081, 2.866, 3.005], [6.081, 4.3, 1.002], [4.054, 0.0, 5.008], [4.054, 1.433, 7.011], [6.081, 2.866, 7.011], [6.081, 4.3, 5.008], [4.054, 5.733, 1.002], [4.054, 7.166, 3.005], [6.081, 8.6, 3.005], [6.081, 10.033, 1.002], [4.054, 5.733, 5.008], [4.054, 7.166, 7.011], [6.081, 8.6, 7.011], [6.081, 10.033, 5.008]]}, "structure_after_relaxing": {"cell_A": [[8.108, 0.0, 0.0], [0.0, 11.466, 0.0], [0.0, 0.0, 7.976]], "symbols": ["Hg", "S", "Hg", "S", "Hg", "Te", "Zn", "S", "Hg", "S", "Hg", "S", "Zn", "S", "Zn", "S", "Hg", "S", "Zn", "Te", "Zn", "S", "Zn", "S", "Zn", "S", "Hg", "S", "Zn", "S", "Zn", "S"], "positions_A": [[-0.076, -0.111, 1.021], [-0.121, 1.479, 3.063], [1.981, 2.914, 3.038], [2.2, 4.357, 0.896], [0.003, -0.234, 5.036], [0.057, 1.716, 6.959], [2.276, 3.084, 6.927], [2.061, 4.503, 5.093], [0.058, 5.758, 0.84], [0.043, 7.032, 3.112], [2.061, 8.578, 3.016], [2.058, 9.911, 0.867], [0.008, 5.741, 5.047], [0.018, 7.34, 6.795], [2.094, 8.548, 6.929], [2.225, 10.013, 5.104], [4.076, 0.084, 0.966], [4.14, 1.402, 3.165], [6.056, 2.786, 3.224], [5.917, 4.224, 1.036], [4.07, -0.012, 5.028], [4.044, 1.54, 6.805], [5.891, 2.951, 6.761], [6.067, 4.416, 4.97], [3.946, 5.887, 0.949], [4.006, 6.94, 3.02], [6.052, 8.437, 3.04], [6.013, 9.828, 0.895], [4.068, 5.742, 5.026], [4.052, 7.173, 6.948], [6.04, 8.519, 6.936], [5.905, 9.975, 5.1]]}}, "second_layer": {"material": "AlAs0.8125Sb0.1875", "cell": "one special quasirandom structure of 32 atoms", "unstrained_a_by_Vegards_law_A": 5.759, "mean_strain_in_plane_percent": -0.45, "strain_along_growth_axis_percent": 0.33, "mean_tensile_stress_in_plane_GPa": -0.6, "mean_bond_lengths_A": {"Al–As": 2.463, "Al–Sb": 2.609}, "band_gap_eV": {"HSE06": 1.722, "HSE06 with spin–orbit coupling": 1.605}, "HSE06_valleys_above_conduction_edge_eV": {"X": [0.1, 0.1, 0.0], "Δ": [0.21, 0.21, 0.15], "L": [0.8, 0.8, 0.73, 0.73], "Γ": [0.76]}, "splitting_of_top_two_valence_bands_from_its_parents_under_this_strain_eV": 0.038, "small_cells_own_highest_level_above_the_valence_edge_eV": 0.127, "structure_before_relaxing": {"cell_A": [[8.108, 0.0, 0.0], [0.0, 11.466, 0.0], [0.0, 0.0, 8.167]], "symbols": ["Al", "As", "Al", "As", "Al", "As", "Al", "As", "Al", "As", "Al", "As", "Al", "As", "Al", "Sb", "Al", "As", "Al", "As", "Al", "As", "Al", "Sb", "Al", "As", "Al", "As", "Al", "As", "Al", "Sb"], "positions_A": [[0.0, 0.0, 1.021], [0.0, 1.433, 3.062], [2.027, 2.866, 3.062], [2.027, 4.3, 1.021], [0.0, 0.0, 5.104], [0.0, 1.433, 7.146], [2.027, 2.866, 7.146], [2.027, 4.3, 5.104], [0.0, 5.733, 1.021], [0.0, 7.166, 3.062], [2.027, 8.6, 3.062], [2.027, 10.033, 1.021], [0.0, 5.733, 5.104], [0.0, 7.166, 7.146], [2.027, 8.6, 7.146], [2.027, 10.033, 5.104], [4.054, 0.0, 1.021], [4.054, 1.433, 3.062], [6.081, 2.866, 3.062], [6.081, 4.3, 1.021], [4.054, 0.0, 5.104], [4.054, 1.433, 7.146], [6.081, 2.866, 7.146], [6.081, 4.3, 5.104], [4.054, 5.733, 1.021], [4.054, 7.166, 3.062], [6.081, 8.6, 3.062], [6.081, 10.033, 1.021], [4.054, 5.733, 5.104], [4.054, 7.166, 7.146], [6.081, 8.6, 7.146], [6.081, 10.033, 5.104]]}, "structure_after_relaxing": {"cell_A": [[8.108, 0.0, 0.0], [0.0, 11.466, 0.0], [0.0, 0.0, 8.171]], "symbols": ["Al", "As", "Al", "As", "Al", "As", "Al", "As", "Al", "As", "Al", "As", "Al", "As", "Al", "Sb", "Al", "As", "Al", "As", "Al", "As", "Al", "Sb", "Al", "As", "Al", "As", "Al", "As", "Al", "Sb"], "positions_A": [[0.015, -0.025, 1.021], [0.02, 1.459, 3.005], [2.027, 2.899, 3.041], [2.027, 4.298, 1.021], [-0.0, 0.18, 5.107], [0.02, 1.459, 7.209], [2.027, 2.899, 7.174], [2.027, 4.293, 5.107], [0.006, 5.687, 1.021], [0.016, 7.132, 3.014], [2.027, 8.542, 2.947], [2.027, 10.034, 1.021], [0.096, 5.81, 5.107], [0.016, 7.132, 7.2], [2.027, 8.542, 7.268], [2.027, 10.024, 5.107], [4.039, -0.025, 1.021], [4.034, 1.459, 3.005], [6.081, 2.815, 2.948], [6.081, 4.305, 1.021], [4.054, 0.18, 5.107], [4.034, 1.459, 7.209], [6.081, 2.815, 7.266], [6.081, 4.292, 5.107], [4.048, 5.687, 1.021], [4.038, 7.132, 3.014], [6.081, 8.522, 2.963], [6.081, 10.03, 1.021], [3.958, 5.81, 5.107], [4.038, 7.132, 7.2], [6.081, 8.522, 7.252], [6.081, 10.025, 5.107]]}}, "superlattice_before_relaxing": {"cell_A": [[8.108, 0.0, 0.0], [0.0, 11.466, 0.0], [0.0, 0.0, 32.294]], "symbols": ["Hg", "S", "Hg", "S", "Hg", "Te", "Zn", "S", "Hg", "S", "Hg", "S", "Zn", "S", "Zn", "S", "Hg", "S", "Zn", "Te", "Zn", "S", "Zn", "S", "Zn", "S", "Hg", "S", "Zn", "S", "Zn", "S", "Hg", "S", "Hg", "S", "Hg", "Te", "Zn", "S", "Hg", "S", "Hg", "S", "Zn", "S", "Zn", "S", "Hg", "S", "Zn", "Te", "Zn", "S", "Zn", "S", "Zn", "S", "Hg", "S", "Zn", "S", "Zn", "S", "Al", "As", "Al", "As", "Al", "As", "Al", "As", "Al", "As", "Al", "As", "Al", "As", "Al", "Sb", "Al", "As", "Al", "As", "Al", "As", "Al", "Sb", "Al", "As", "Al", "As", "Al", "As", "Al", "Sb", "Al", "As", "Al", "As", "Al", "As", "Al", "As", "Al", "As", "Al", "As", "Al", "As", "Al", "Sb", "Al", "As", "Al", "As", "Al", "As", "Al", "Sb", "Al", "As", "Al", "As", "Al", "As", "Al", "Sb"], "positions_A": [[8.032, 11.355, 1.021], [7.987, 1.479, 3.063], [1.981, 2.914, 3.038], [2.2, 4.357, 0.896], [0.003, 11.232, 5.036], [0.057, 1.716, 6.959], [2.276, 3.084, 6.927], [2.061, 4.503, 5.093], [0.058, 5.758, 0.84], [0.043, 7.032, 3.112], [2.061, 8.578, 3.016], [2.058, 9.911, 0.867], [0.008, 5.741, 5.047], [0.018, 7.34, 6.795], [2.094, 8.548, 6.929], [2.225, 10.013, 5.104], [4.076, 0.084, 0.966], [4.14, 1.402, 3.165], [6.056, 2.786, 3.224], [5.917, 4.224, 1.036], [4.07, 11.454, 5.028], [4.044, 1.54, 6.805], [5.891, 2.951, 6.761], [6.067, 4.416, 4.97], [3.946, 5.887, 0.949], [4.006, 6.94, 3.02], [6.052, 8.437, 3.04], [6.013, 9.828, 0.895], [4.068, 5.742, 5.026], [4.052, 7.173, 6.948], [6.04, 8.519, 6.936], [5.905, 9.975, 5.1], [8.032, 11.355, 8.996], [7.987, 1.479, 11.038], [1.981, 2.914, 11.013], [2.2, 4.357, 8.872], [0.003, 11.232, 13.011], [0.057, 1.716, 14.934], [2.276, 3.084, 14.902], [2.061, 4.503, 13.069], [0.058, 5.758, 8.815], [0.043, 7.032, 11.088], [2.061, 8.578, 10.991], [2.058, 9.911, 8.842], [0.008, 5.741, 13.023], [0.018, 7.34, 14.77], [2.094, 8.548, 14.904], [2.225, 10.013, 13.079], [4.076, 0.084, 8.941], [4.14, 1.402, 11.14], [6.056, 2.786, 11.199], [5.917, 4.224, 9.011], [4.07, 11.454, 13.003], [4.044, 1.54, 14.781], [5.891, 2.951, 14.736], [6.067, 4.416, 12.945], [3.946, 5.887, 8.924], [4.006, 6.94, 10.995], [6.052, 8.437, 11.015], [6.013, 9.828, 8.87], [4.068, 5.742, 13.002], [4.052, 7.173, 14.923], [6.04, 8.519, 14.911], [5.905, 9.975, 13.075], [0.015, 11.441, 16.972], [0.02, 1.459, 18.956], [2.027, 2.899, 18.992], [2.027, 4.298, 16.972], [8.108, 0.18, 21.058], [0.02, 1.459, 23.16], [2.027, 2.899, 23.125], [2.027, 4.293, 21.058], [0.006, 5.687, 16.972], [0.016, 7.132, 18.965], [2.027, 8.542, 18.898], [2.027, 10.034, 16.972], [0.096, 5.81, 21.058], [0.016, 7.132, 23.151], [2.027, 8.542, 23.219], [2.027, 10.024, 21.058], [4.039, 11.441, 16.972], [4.034, 1.459, 18.956], [6.081, 2.815, 18.899], [6.081, 4.305, 16.972], [4.054, 0.18, 21.058], [4.034, 1.459, 23.16], [6.081, 2.815, 23.217], [6.081, 4.292, 21.058], [4.048, 5.687, 16.972], [4.038, 7.132, 18.965], [6.081, 8.522, 18.914], [6.081, 10.03, 16.972], [3.958, 5.81, 21.058], [4.038, 7.132, 23.151], [6.081, 8.522, 23.203], [6.081, 10.025, 21.058], [0.015, 11.441, 25.144], [0.02, 1.459, 27.127], [2.027, 2.899, 27.163], [2.027, 4.298, 25.144], [8.108, 0.18, 29.23], [0.02, 1.459, 31.332], [2.027, 2.899, 31.296], [2.027, 4.293, 29.23], [0.006, 5.687, 25.144], [0.016, 7.132, 27.136], [2.027, 8.542, 27.069], [2.027, 10.034, 25.144], [0.096, 5.81, 29.23], [0.016, 7.132, 31.323], [2.027, 8.542, 31.39], [2.027, 10.024, 29.23], [4.039, 11.441, 25.144], [4.034, 1.459, 27.127], [6.081, 2.815, 27.071], [6.081, 4.305, 25.144], [4.054, 0.18, 29.23], [4.034, 1.459, 31.332], [6.081, 2.815, 31.388], [6.081, 4.292, 29.23], [4.048, 5.687, 25.144], [4.038, 7.132, 27.136], [6.081, 8.522, 27.085], [6.081, 10.03, 25.144], [3.958, 5.81, 29.23], [4.038, 7.132, 31.323], [6.081, 8.522, 31.374], [6.081, 10.025, 29.23]]}, "superlattice_after_relaxing": {"cell_A": [[8.108, 0.0, 0.0], [0.0, 11.466, 0.0], [0.0, 0.0, 32.294]], "symbols": ["Hg", "S", "Hg", "S", "Hg", "Te", "Zn", "S", "Hg", "S", "Hg", "S", "Zn", "S", "Zn", "S", "Hg", "S", "Zn", "Te", "Zn", "S", "Zn", "S", "Zn", "S", "Hg", "S", "Zn", "S", "Zn", "S", "Hg", "S", "Hg", "S", "Hg", "Te", "Zn", "S", "Hg", "S", "Hg", "S", "Zn", "S", "Zn", "S", "Hg", "S", "Zn", "Te", "Zn", "S", "Zn", "S", "Zn", "S", "Hg", "S", "Zn", "S", "Zn", "S", "Al", "As", "Al", "As", "Al", "As", "Al", "As", "Al", "As", "Al", "As", "Al", "As", "Al", "Sb", "Al", "As", "Al", "As", "Al", "As", "Al", "Sb", "Al", "As", "Al", "As", "Al", "As", "Al", "Sb", "Al", "As", "Al", "As", "Al", "As", "Al", "As", "Al", "As", "Al", "As", "Al", "As", "Al", "Sb", "Al", "As", "Al", "As", "Al", "As", "Al", "Sb", "Al", "As", "Al", "As", "Al", "As", "Al", "Sb"], "positions_A": [[8.046, 11.543, 0.701], [7.979, 1.294, 3.028], [2.004, 2.666, 3.144], [2.114, 4.172, 0.938], [-0.001, 11.062, 4.988], [0.061, 1.523, 6.961], [2.278, 2.903, 6.974], [2.07, 4.327, 5.137], [0.04, 5.804, 0.78], [0.033, 6.855, 3.191], [2.054, 8.386, 3.082], [2.021, 9.922, 1.038], [0.015, 5.57, 5.127], [0.027, 7.161, 6.885], [2.096, 8.388, 6.996], [2.224, 9.841, 5.164], [4.076, 0.152, 0.838], [4.163, 1.216, 3.241], [6.064, 2.595, 3.332], [5.978, 4.109, 1.188], [4.076, 11.272, 5.099], [4.05, 1.361, 6.89], [5.897, 2.774, 6.839], [6.07, 4.247, 5.052], [3.907, 5.698, 0.956], [4.005, 6.756, 3.055], [6.047, 8.271, 3.068], [6.068, 9.837, 1.01], [4.075, 5.583, 5.082], [4.056, 7.005, 7.011], [6.049, 8.349, 7.0], [5.909, 9.79, 5.153], [8.034, 11.223, 9.045], [7.997, 1.32, 11.108], [1.99, 2.767, 11.07], [2.204, 4.181, 8.919], [-0.016, 11.105, 13.095], [-0.0, 1.551, 15.067], [2.221, 2.96, 15.056], [2.058, 4.311, 13.146], [0.063, 5.596, 8.922], [0.048, 6.863, 11.213], [2.068, 8.42, 11.039], [2.056, 9.755, 8.904], [-0.005, 5.539, 13.125], [-0.007, 7.122, 14.955], [2.059, 8.489, 15.011], [2.207, 9.871, 13.118], [4.081, -0.085, 9.045], [4.139, 1.243, 11.247], [6.058, 2.614, 11.286], [5.931, 4.048, 9.089], [4.073, 11.313, 13.119], [4.058, 1.395, 14.984], [5.887, 2.968, 15.006], [6.054, 4.223, 13.034], [3.954, 5.705, 8.978], [3.999, 6.762, 11.054], [6.051, 8.255, 11.048], [6.026, 9.669, 8.928], [4.068, 5.554, 13.051], [4.063, 7.079, 14.961], [6.051, 8.517, 15.026], [5.902, 9.818, 13.089], [0.012, 11.405, 17.119], [0.022, 1.595, 18.951], [2.03, 3.053, 18.945], [2.051, 4.457, 16.946], [8.106, 0.331, 21.043], [0.02, 1.616, 23.122], [2.03, 3.047, 23.079], [2.025, 4.43, 21.019], [0.002, 5.812, 16.884], [0.018, 7.271, 18.875], [2.037, 8.68, 18.845], [2.054, 10.077, 16.866], [0.096, 5.95, 20.972], [0.016, 7.282, 23.064], [2.03, 8.689, 23.164], [2.023, 10.171, 21.004], [4.046, 11.527, 16.917], [4.033, 1.6, 18.859], [6.081, 2.963, 18.81], [6.056, 4.46, 16.887], [4.055, 0.321, 20.967], [4.034, 1.605, 23.069], [6.078, 2.963, 23.155], [6.085, 4.424, 20.988], [4.052, 5.844, 16.94], [4.037, 7.275, 18.931], [6.072, 8.65, 18.877], [6.057, 10.081, 16.906], [3.959, 5.937, 21.007], [4.039, 7.276, 23.095], [6.078, 8.668, 23.158], [6.084, 10.169, 21.015], [0.014, 11.587, 25.074], [0.019, 1.613, 27.036], [2.025, 3.055, 27.107], [2.028, 4.454, 25.093], [8.124, 0.29, 29.088], [0.063, 1.701, 31.065], [2.062, 3.103, 31.227], [2.034, 4.481, 29.164], [0.005, 5.841, 25.052], [0.012, 7.296, 27.03], [2.029, 8.69, 27.025], [2.029, 10.183, 25.096], [0.11, 5.997, 29.118], [0.037, 7.407, 31.13], [2.081, 8.7, 31.428], [2.038, 10.142, 29.215], [4.04, 11.592, 25.046], [4.038, 1.627, 27.011], [6.086, 2.983, 27.014], [6.08, 4.458, 25.078], [4.042, 0.294, 29.054], [4.015, 1.644, 31.078], [6.077, 2.895, 31.207], [6.077, 4.505, 29.159], [4.049, 5.843, 25.091], [4.043, 7.295, 27.079], [6.08, 8.686, 27.061], [6.079, 10.179, 25.104], [3.946, 6.012, 29.19], [4.012, 7.214, 31.346], [6.025, 8.615, 31.396], [6.073, 10.161, 29.245]]}, "run_times": ["r²SCAN+rVV10 relaxation of a strained layer in VASP, 2 runs (32 atoms): 986 to 3,320 s each on 16 vCPUs (AMD EPYC).", "r²SCAN and HSE06 levels of a strained layer in VASP, 2 runs (32 atoms): 660 to 1,874 s each on 16 vCPUs (AMD EPYC).", "r²SCAN levels of a strained layer, without and with spin–orbit coupling, in VASP, 2 runs (32 atoms): 362 to 871 s each on 16 vCPUs (AMD EPYC).", "r²SCAN relaxation of the superlattice in VASP (128 atoms): 2,584 s on 60 vCPUs (AMD EPYC)."]}